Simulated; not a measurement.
{"formula": "Rh2InGe", "space_group": "Pmmn", "property": "relaxed structure and formation energy", "method": {"name": "r²SCAN", "program": "dft", "known_error": "On alloys and other crystals with few anions or none in our tests, it missed measured formation enthalpies by 0.05 eV per atom and volumes by 1.5% on average. Its competing phases and elements may have used any of our builds. Put on one zero, their energies agreed within 0.13 meV per atom in nine of ten, but about one magnetic run in fifty ended in another state."}, "notes": ["A learned potential took the relaxation's first steps, and DFT finished it. No distortion of lower symmetry was looked for, except any that an order of spins or orbitals brings, so the crystal may be unstable against one.", "The hull is built from a list of measured and predicted phases of these elements, in the same method. Most of those were relaxed by a learned potential and then loosely by DFT, which in a few left the potential's cell as it was.", "In our tests the cohesive energies of 22 transition metals missed by 0.4 eV per atom on average, and a compound carries its elements' errors in proportion.", "The states at the Fermi level are averaged over about 0.1 eV.", "The formation energy is relative to fcc Rh, tetragonal In and diamond Ge.", "Our list of phases has no other structure of this formula, so none was compared."], "values": {"formation_energy_eV_per_atom": -0.496, "energy_above_hull_meV_per_atom": 41, "cohesive_energy_eV_per_atom": 4.79, "band_gap_eV": 0.0, "states_at_fermi_level_per_eV_per_atom": 0.35, "unenhanced_sommerfeld_coefficient_mJ_per_K2_per_mol_of_atoms": 0.82, "density_g_per_cm3": 9.51, "volume_Å3_per_atom": 17.17, "magnetic_order": "none", "dimensions_of_bonding": 3, "is_polar": false, "nearest_neighbours_Å": {"Rh–Ge": 2.41, "Rh–In": 2.78}, "neighbours": {"Rh": "3 Ge (2 at 2.41 and 1 at 2.47 Å), 3 In (1 at 2.78 and 2 at 2.79 Å) and 2 Rh at 2.85 and 2.94 Å", "In": "6 Rh (2 at 2.78 and 4 at 2.79 Å), 2 Ge at 3.45 Å and 4 In at 3.51 Å", "Ge": "6 Rh (4 at 2.41 and 2 at 2.47 Å) [distorted trigonal prism]"}, "shortest_distances_of_other_pairs_Å": {"Ge–Ge": 3.63}, "lowest_mixture_of_other_formulas": [{"formula": "RhGe", "space_group": "Pnma", "share_of_atoms": 0.5, "formation_energy_eV_per_atom": -0.558, "structure_is_from": "the Materials Project"}, {"formula": "RhIn", "space_group": "Pm-3m", "share_of_atoms": 0.5, "formation_energy_eV_per_atom": -0.515, "structure_is_from": "the Materials Project"}], "energy_above_that_mixture_meV_per_atom": 41}, "structure": {"origin_choice": 2, "cell": {"a": 3.633, "b": 5.794, "c": 6.527}, "sites": [["Rh", "4e", 0.25, 0.5041, 0.1992], ["In", "2a", 0.25, 0.25, 0.5596], ["Ge", "2b", 0.25, 0.75, 0.89]], "relaxed_in": "r²SCAN", "before_relaxation": {"source": "a calculated one from the Alexandria database", "space_group": "Pmmn", "origin_choice": 2, "cell": {"a": 3.659, "b": 5.853, "c": 6.595}, "sites": [["Rh", "4e", 0.25, 0.5044, 0.2004], ["In", "2a", 0.25, 0.25, 0.559], ["Ge", "2b", 0.25, 0.75, 0.8919]]}}, "notes_on_the_results": {"notes": ["No lower state came from starting with parallel spins."]}, "run_times": {"relaxation_and_ground_state": ["The learned potential PET-MAD, first guess at the structure, which DFT may not use (8 atoms): 12 s on 4 vCPUs (Intel Xeon).", "r²SCAN single point, 5 runs (8 atoms): from 11 s (224 k-points, light settings) to 19 s (660 k-points) on 4 vCPUs (AMD EPYC), summing to 74 s.", "r²SCAN relaxation (8 atoms, 280 k-points, 6 steps): 9 s on 16 vCPUs (AMD EPYC).", "r²SCAN single point with band energies (8 atoms, 320 k-points, bands at 282 k-points): 11 s on 16 vCPUs (AMD EPYC).", "Together these used 11 vCPU-minutes."]}}